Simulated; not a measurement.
{"formula": "MnGa2Br6Cl2", "space_group": "C2/m", "property": "relaxed structure and formation energy", "method": {"name": "r²SCAN+U+rVV10 (U = 1.7 eV on Mn)", "program": "dft", "known_error": "On oxides and halides with a U in our tests, it missed measured formation enthalpies by 0.03 eV per atom and volumes by 2% on average. Its competing phases and elements may have used any of our builds. Put on one zero, their energies agreed within 0.13 meV per atom in nine of ten, but about one magnetic run in fifty ended in another state."}, "notes": ["A learned potential took the relaxation's first steps, and DFT finished it. No distortion of lower symmetry was looked for, except any that an order of spins or orbitals brings, so the crystal may be unstable against one.", "The hull is built from a list of measured and predicted phases of these elements, in the same method. Most of those were relaxed by a learned potential and then loosely by DFT, which in a few left the potential's cell as it was.", "The energies of the metals with a U, and of O₂, F₂ and Cl₂, each have a shift that is fitted to measured formation enthalpies.", "A label such as Br1 counts that element's sites, in the structure's order.", "Our list of phases has no other structure of this formula, so none was compared.", "Its gap is called direct or indirect in the zone of the magnetic cell, which is twice as large as the crystal's primitive cell and folds its bands.", "In our tests on five chlorides and bromides, the gap in r²SCAN with a U was up to 1.5 eV too narrow.", "r²SCAN+U+rVV10 can choose the wrong magnetic order, or give one to a crystal that really has none."], "structure": {"cell": {"a": 12.182, "b": 8.9, "c": 6.09, "beta": 96.43}, "sites": [["Mn", "2a", 0, 0, 0], ["Ga", "4i", 0.1989, 0, 0.6393], ["Br", "4i", 0.3835, 0, 0.7519], ["Br", "8j", 0.1017, 0.2056, 0.7689], ["Cl", "4i", 0.1781, 0, 0.2723]], "relaxed_in": "r²SCAN+U+rVV10 (U = 1.7 eV on Mn)", "before_relaxation": {"source": "a calculated one from the Open Quantum Materials Database", "space_group": "C2/m", "cell": {"a": 12.183, "b": 10.418, "c": 6.209, "beta": 96}, "sites": [["Mn", "2a", 0, 0, 0], ["Ga", "4i", 0.2, 0, 0.6395], ["Br", "4i", 0.384, 0, 0.7676], ["Br", "8j", 0.0987, 0.176, 0.7729], ["Cl", "4i", 0.1818, 0, 0.2777]]}}, "values": {"formation_energy_eV_per_atom": -1.11, "energy_above_hull_meV_per_atom": 0, "band_gap_eV": 3.48, "gap_is_direct": true, "least_direct_gap_eV": 3.48, "density_g_per_cm3": 3.77, "volume_Å3_per_atom": 29.82, "magnetic_order": "antiferromagnetic", "kind_of_order_is_decided_in_this_method": true, "net_moment_μB_per_formula_unit": 0.0, "dimensions_of_bonding": 1, "is_polar": false, "nearest_neighbours_Å": {"Ga–Cl": 2.22, "Ga–Br": 2.28, "Mn–Cl": 2.58}, "neighbours": {"Mn": "2 Cl at 2.58 Å and 4 Br at 2.69 Å [MnCl₂Br₄ octahedron, angles 86 to 94°]", "Ga": "1 Cl at 2.22 Å and 3 Br (1 at 2.28 and 2 at 2.36 Å) [GaClBr₃ tetrahedron, angles 102 to 114°]", "Br1": "1 Ga at 2.28 Å", "Br2": "1 Ga at 2.36 Å and 1 Mn at 2.69 Å (Ga–Br–Mn 86°)", "Cl": "1 Ga at 2.22 Å and 1 Mn at 2.58 Å (Ga–Cl–Mn 130°)"}, "shortest_distances_of_other_pairs_Å": {"Mn–Ga": 3.45}, "lowest_mixture_of_other_formulas": [{"formula": "GaBr3", "space_group": "P2_1/c", "share_of_atoms": 0.727, "formation_energy_eV_per_atom": -0.912, "structure_is_from": "the Materials Project"}, {"formula": "MnCl2", "space_group": "R-3m", "share_of_atoms": 0.273, "formation_energy_eV_per_atom": -1.635, "structure_is_from": "the Materials Project"}], "energy_above_that_mixture_meV_per_atom": -1}, "notes_on_the_results": {"notes": ["The lowest orders that were compared lie within 1 meV per magnetic atom of each other, so in this method the crystal would order only below about 10 K, if at all, unless other pairs of spins couple more strongly.", "Through its 4 Br and 2 Cl, Mn shares edges with 2 Ga, and corners with 2 Ga. Through its 3 Br and 1 Cl, Ga shares an edge with 1 Mn, and a corner with 1 Mn.", "The strongest bonds, judged by their lengths, form chains, and the shortest contact between those is Br–Br at 3.73 Å.", "The formation energy is relative to Mn's fitted energy, α-Ga, solid Br₂ and Cl₂'s fitted energy.", "Occupations of the d shells' natural orbitals, out of 1 for each spin, with U = 1.7 eV on Mn: Mn, majority 1.00 × 4, 0.99 and minority 0.11, 0.09, 0.02 × 2, 0.01."]}, "run_times": {"relaxation_and_ground_state": ["The learned potential PET-OMat, first guess at the structure, which DFT may not use (11 atoms): 10 s on 4 vCPUs (AMD EPYC).", "r²SCAN+U+rVV10 single point, 5 runs (11 atoms, spin-polarised): from 9 s (32 k-points, light settings) to 17 s (30 k-points) on 4 vCPUs (Intel Xeon), summing to 61 s.", "r²SCAN+U+rVV10 single point, 9 runs (spin-polarised, light settings): from 5 s to 20 s (both of those: 22 atoms, 16 k-points) on 16 vCPUs, summing to 99 s.", "r²SCAN+U+rVV10 relaxation, 5 runs (spin-polarised): from 7 s (11 atoms, 30 k-points, 2 steps) to 25 s (22 atoms, 72 k-points, 2 steps) on 16 vCPUs (AMD EPYC), summing to 74 s.", "r²SCAN+U+rVV10 single point with band energies, 2 runs (22 atoms, 72 k-points, spin-polarised): 14 s (bands at 5 k-points) and 24 s (bands at 46 k-points) on 16 vCPUs (AMD EPYC).", "Together these used 61 vCPU-minutes."]}}